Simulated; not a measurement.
{"formula": "Na3TiP3O9N", "space_group": "P1", "property": "band gap and magnetic moments under pressure", "method": {"name": "r²SCAN+U (U = 1.4 eV on Ti), from cells of slightly less and more volume with the shape and atoms relaxed, at 0 K", "program": "dft", "known_error": "In our tests of r²SCAN on nine mostly stiff crystals without moments, the gap's dE/d ln V was on average 1.0 eV from the measured one and its dE/dP 7 meV per GPa, though a soft crystal's error per GPa can be many times that, and those tests say nothing of a magnet's slopes."}, "notes": ["The remaining notes are on the crystal's structure and ground state.", "r²SCAN+U can choose the wrong magnetic order, or give one to a crystal that really has none.", "A U can give moments to a compound with one d electron that really has none, as it does the metal SrVO₃, and VO₂, whose ions really pair.", "With a U, an order of the d orbitals can distort a crystal far more than it really does."], "caution": "Some of these results are doubtful; see the notes after them.", "values": {"gap_slope_with_pressure_meV_per_GPa": 0.3, "gap_slope_with_log_volume_eV": -0.01, "least_direct_gap_slope_with_log_volume_eV": 0.03, "log_moment_slope_with_log_volume": -0.05, "hydrostatic_bulk_modulus_GPa": 48.5}, "structure": {"cell": {"a": 9.471, "b": 9.537, "c": 9.575, "alpha": 89.87, "beta": 89.8, "gamma": 89.92}, "sites": [["Na", "1a", 0, 0, 0], ["Na", "1a", 0.0124, 0.4884, 0.4974], ["Na", "1a", 0.108, 0.6011, 0.1005], ["Na", "1a", 0.2058, 0.8002, 0.7988], ["Na", "1a", 0.3053, 0.2982, 0.1848], ["Na", "1a", 0.4023, 0.1006, 0.8837], ["Na", "1a", 0.4975, 0.9873, 0.4884], ["Na", "1a", 0.5097, 0.5021, 0.9897], ["Na", "1a", 0.6087, 0.3842, 0.3879], ["Na", "1a", 0.7059, 0.1874, 0.6834], ["Na", "1a", 0.8041, 0.6882, 0.3003], ["Na", "1a", 0.898, 0.8865, 0.5984], ["Ti", "1a", 0.0856, 0.0748, 0.4161], ["Ti", "1a", 0.424, 0.5747, 0.5721], ["Ti", "1a", 0.5865, 0.9143, 0.072], ["Ti", "1a", 0.9229, 0.4139, 0.9138], ["P", "1a", 0.092, 0.157, 0.7427], ["P", "1a", 0.1675, 0.747, 0.4027], ["P", "1a", 0.2516, 0.4051, 0.824], ["P", "1a", 0.2568, 0.9062, 0.1576], ["P", "1a", 0.3402, 0.2455, 0.5798], ["P", "1a", 0.4161, 0.6584, 0.2451], ["P", "1a", 0.5899, 0.8272, 0.744], ["P", "1a", 0.6704, 0.2418, 0.0821], ["P", "1a", 0.7536, 0.5792, 0.6577], ["P", "1a", 0.7553, 0.078, 0.3271], ["P", "1a", 0.8383, 0.741, 0.9024], ["P", "1a", 0.9178, 0.3253, 0.2415], ["O", "1a", 0.0005, 0.3663, 0.1113], ["O", "1a", 0.0098, 0.1147, 0.6123], ["O", "1a", 0.0229, 0.2615, 0.3467], ["O", "1a", 0.0482, 0.6865, 0.3191], ["O", "1a", 0.1175, 0.4823, 0.8701], ["O", "1a", 0.1284, 0.8808, 0.4826], ["O", "1a", 0.1543, 0.0136, 0.2183], ["O", "1a", 0.1789, 0.0405, 0.8051], ["O", "1a", 0.1914, 0.8235, 0.041], ["O", "1a", 0.2261, 0.6406, 0.5065], ["O", "1a", 0.2821, 0.1375, 0.4767], ["O", "1a", 0.3237, 0.3271, 0.9401], ["O", "1a", 0.332, 0.5411, 0.1819], ["O", "1a", 0.3507, 0.5152, 0.7588], ["O", "1a", 0.3757, 0.3778, 0.4981], ["O", "1a", 0.3922, 0.9833, 0.1146], ["O", "1a", 0.4595, 0.1849, 0.664], ["O", "1a", 0.4828, 0.7694, 0.6392], ["O", "1a", 0.4943, 0.6169, 0.3792], ["O", "1a", 0.5096, 0.8658, 0.8765], ["O", "1a", 0.5241, 0.7172, 0.1418], ["O", "1a", 0.5524, 0.3089, 0.1634], ["O", "1a", 0.6207, 0.5005, 0.6138], ["O", "1a", 0.6275, 0.1123, 0.9996], ["O", "1a", 0.6507, 0.9718, 0.2669], ["O", "1a", 0.6749, 0.9443, 0.6802], ["O", "1a", 0.6887, 0.1617, 0.443], ["O", "1a", 0.7353, 0.3474, 0.9781], ["O", "1a", 0.7738, 0.8465, 0.0063], ["O", "1a", 0.8213, 0.6626, 0.5419], ["O", "1a", 0.8352, 0.4422, 0.3081], ["O", "1a", 0.8565, 0.4712, 0.7186], ["O", "1a", 0.8809, 0.6112, 0.9856], ["O", "1a", 0.8886, 0.999, 0.3673], ["O", "1a", 0.9567, 0.8071, 0.8211], ["O", "1a", 0.9883, 0.2171, 0.8496], ["N", "1a", 0.2041, 0.2917, 0.6933], ["N", "1a", 0.3035, 0.7932, 0.291], ["N", "1a", 0.7044, 0.6922, 0.7906], ["N", "1a", 0.8036, 0.1924, 0.1939]], "relaxed_in": "r²SCAN+U (U = 1.4 eV on Ti)", "starting_structure": "a measured one from the Crystallography Open Database"}, "ground_state": {"method": "r²SCAN+U", "program": "dft", "energy_above_hull_meV_per_atom": 0, "band_gap_eV": 1.94, "magnetic_order": "ferromagnetic", "kind_of_order_is_decided_in_this_method": false}, "notes_on_the_results": {"notes": ["With 2% less and more volume (steps of 0.02 in ln V), and the shape and atoms relaxed, in the same magnetic order, the pressure changes by +1.01 and −0.93 GPa, which is a bulk modulus of 48.5 GPa. Each 1% of volume changes a by 0.33%, b by 0.34% and c by 0.33%, and the angles too.", "The r²SCAN+U gap changes by 0 meV when squeezed and by −1 meV when stretched, so dE/d ln V is −0.01 eV and dE/dP is 0.3 meV per GPa.", "The least direct gap changes by 0 meV when squeezed and by +1 meV when stretched, so its dE/d ln V is 0.03 eV and its dE/dP is −0.5 meV per GPa.", "The integral of the spin density's size, which is 0.06 μB per atom, changes by +0.01% when squeezed and by −0.19% when stretched, so d ln m/d ln V is −0.05. The net moment doesn't change.", "Its elastic constants didn't settle whether the structure is mechanically stable, and these results are for it with its symmetry kept.", "A slope of under 1 eV in the volume is within the method's error, so even its sign is unsure.", "The remaining notes are on the crystal's structure and ground state.", "The crystal's relaxation began in space group P2_13 with 68 atoms in the primitive cell, and didn't keep that symmetry.", "The magnetic order is undecided, since the lowest states are too close to rank with confidence.", "The gap depends on the order: in r²SCAN+U and on the same k-points, another state, with opposed spins and no net moment, has a gap that is 0.05 eV wider."]}, "run_times": {"this_property": ["r²SCAN+U relaxation in a fixed cell, 11 runs (68 atoms, 48 k-points, spin-polarised): from 3.0 min (1 step) to 41 min (16 steps) on 16 vCPUs (AMD EPYC), summing to 3.3 h.", "r²SCAN+U single point with band energies, 3 runs (68 atoms, 48 k-points, spin-polarised): from 5.0 min (bands at 72 k-points) to 6.2 min (bands at 73 k-points) on 16 vCPUs (AMD EPYC), summing to 17 min.", "Together these used 57 vCPU-hours."]}}